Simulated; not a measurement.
{"material": "amorphous Sb₃₅Ge₁₀Se₅₅", "family": "infrared chalcogenide glasses", "design": {"base": "Se", "second": "Ge", "second_percent": 10, "third": "Sb", "third_percent": 35, "fourth": null, "fourth_percent": 0}, "nominal_atomic_percent": {"Ge": 10.0, "Sb": 35.0, "Se": 55.0}, "method": "A learned potential (a NEP) cooled 6 melts of about 100 atoms (starting temperature 1200 K) at 0.7 K/ps, under 0.3 GPa, and another, PET-MAD, annealed them. r²SCAN+rVV10 then relaxed each glass's atoms and volume at 0 K. The melts were cooled under a load, which was chosen to bring six trial glasses near their measured densities. So fast a quench leaves more disorder than a real glass has, and the composition may really crystallise or unmix. VASP then calculated the cells in r²SCAN+rVV10 at one k-point, without spin. A cell counts as relaxed if no force is over 0.15 eV/Å. A learned potential proposes how the ions follow a strain or a field, and directions in which it slides are pinned. That can leave one cell's modulus a fifth too high. The moduli are Voigt's averages, an upper bound. Neighbours are counted within 0.4 Å of the sum of their covalent radii but not across four-membered rings, and their means are over the atoms. The mean bond length averages each kind of bond's median. The formation energy is from the elements' crystals and molecules, whose runs had their own cutoff and k-meshes, with no correction. The electrons' responses are plain r²SCAN's. The spectrum is of independent electrons on a finer mesh, with the empty bands raised by HSE06's shift. Tauc's line is fitted where α is 100,000 to 400,000 per cm. The index is at 1550 nm, from that spectrum alone. The index leaves out the defects' absorption, below the Tauc gap or under 0.25 eV in r²SCAN. A nearly gapless cell's index can be a fifth from the others'.", "check_against_measurements": {"summary": "Against measurements on chalcogenide films and glasses, this method's mean error, and its root-mean-square error in a change, were: density 3% low and 4% (32 cases, and 1 with no value); Young's modulus 14% low and 20% (32 cases); index 7% high and 11% (18 cases); dielectric constant κ 4% high and 24% (8 cases, and 2 with no value); Tauc gap 22% low and 29% (27 cases). Over amorphous materials of all sorts, they were 1% high and 2% for 50 bond lengths, and 1% high and 13% for 53 coordination numbers. Between like materials the Tauc gap did no better than predicting no change. There were too few cases to judge dielectric constant κ. No formation energy or thermal conductivity was compared.", "properties": {"density": {"bar": "met", "least_change_taken_as_resolved": "10%"}, "Young's modulus": {"bar": "missed, with an error in a change of 20%, against a bar of 13% and 44% for predicting no change", "least_change_taken_as_resolved": "22%"}, "refractive index": {"bar": "missed, with an error in a change of 11%, against a bar of 3.5% and 22% for predicting no change", "least_change_taken_as_resolved": "13%"}, "mean bond length": {"bar": "missed, with an error in a change of 2.7% among films, against a bar of 2% and 22% for predicting no change", "least_change_taken_as_resolved": "4%"}, "mean coordination number": {"bar": "missed, with an error in a change of 13% (15% among films), against a bar of 10% and 69% for predicting no change", "least_change_taken_as_resolved": "17%"}}, "failed": {"Tauc gap, between like materials": "an error in a change of 29%, against a bar of 9% and 24% for predicting no change"}}, "remarks": ["Tauc's line is fitted to the cells' mean r²SCAN spectrum of independent electrons, raised by that much, where α is 100,000 to 400,000 cm⁻¹."], "density_g_per_cm3": {"mean": 5.111, "standard_error": 0.016, "cells": 6}, "youngs_modulus_gpa": {"mean": 21.266, "standard_error": 0.493, "cells": 6}, "refractive_index": {"mean": 3.401, "standard_error": 0.03, "cells": 4}, "static_dielectric_constant": {"mean": 23.874, "standard_error": 1.229, "cells": 4}, "tauc_gap_ev": {"mean": 1.118, "standard_error": 0.043, "cells": 4}, "mean_coordination": {"mean": 2.623, "standard_error": 0.02, "cells": 6}, "mean_bond_length_angstrom": {"mean": 2.607, "standard_error": 0.003, "cells": 6}, "formation_energy_ev_per_atom": {"mean": -0.157, "standard_error": 0.002, "cells": 6}, "reuss_lower_bound_on_youngs_modulus_gpa": 19.726, "neighbours": {"Ge": {"Ge": {"number": 0.1, "median_distance_angstrom": 2.542}, "Sb": {"number": 0.283, "median_distance_angstrom": 2.692}, "Se": {"number": 3.3, "median_distance_angstrom": 2.394}}, "Sb": {"Ge": {"number": 0.081, "median_distance_angstrom": 2.692}, "Sb": {"number": 0.676, "median_distance_angstrom": 2.922}, "Se": {"number": 2.371, "median_distance_angstrom": 2.644}}, "Se": {"Ge": {"number": 0.6, "median_distance_angstrom": 2.394}, "Sb": {"number": 1.509, "median_distance_angstrom": 2.644}}}, "spectrum": {"note": "Near and below the gap it includes the defect states that so fast a quench leaves.", "photon_energy_ev": [0.1, 0.6, 1.1, 1.6, 2.1, 2.6, 3.1, 3.6, 4.1], "epsilon_2": [0.0, 0.024, 0.892, 3.256, 6.703, 10.37, 12.888, 13.362, 12.814]}, "notes_on_the_results": {"remarks": ["HSE06's highest filled and lowest empty levels at Γ, which may be a defect's, lie 0.73, 0.93, 1.43, 1.27 eV apart in the cells. It puts the six levels on each side of the gap 0.37 eV further apart, on average, than r²SCAN does.", "The cells' own indices are 3.463, 3.432, 3.322, 3.385, and those cells' mean density is 5.121 g/cm³."]}, "run_times": ["melt and quench on a learned NEP in LAMMPS, and an anneal on PET-MAD-S 1.6, 6 runs (98 to 102 atoms): 1,357 to 1,708 s each on 4 vCPUs (AMD EPYC).", "r²SCAN+rVV10 relaxation in VASP, 6 runs (98 to 102 atoms): 1,109 to 2,164 s each on 16 vCPUs (AMD EPYC, Intel Xeon).", "r²SCAN response to a field in VASP, 4 runs (98 to 102 atoms): 2,508 to 3,272 s each on 16 vCPUs (AMD EPYC).", "r²SCAN+rVV10 force constants in VASP, 4 runs (98 to 102 atoms): 430 to 660 s each on 16 vCPUs (AMD EPYC, Intel Xeon).", "r²SCAN+rVV10 elastic constants in VASP, 6 runs (98 to 102 atoms): 871 to 1,330 s each on 16 vCPUs (AMD EPYC, Intel Xeon).", "HSE06 levels in VASP, 4 runs (98 to 102 atoms): 202 to 270 s each on 16 vCPUs (AMD EPYC).", "r²SCAN optical spectrum in VASP, 4 runs (98 to 102 atoms): 372 to 580 s each on 16 vCPUs (AMD EPYC, Intel Xeon)."]}